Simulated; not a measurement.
{"material": "P6₃/mmc NbSe₂(0001) on Pnma TlF₃(010)", "family": "metals on semiconductors and insulators", "design": {"substrate": "TlF3", "film": "NbSe2", "fit": 1}, "method": "One abrupt interface between two stoichiometric slabs in vacuum, at 0 K, with the film strained to the substrate. Indices are on the axes of each space group's standard setting. Each crystal was relaxed beforehand in r²SCAN+rVV10 in VASP. The learned potential PET-MAD ranked its faces and endings, and with D3 chose the arrangement, and but for magnetic metals and some other magnets set the film's thinning and inner displacements and each slab's far face, which DFT holds as they are. r²SCAN+rVV10 in our DFT code (PAW, 480 eV, dipole correction) relaxed up to 6 Å on each side of the interface, and the same atoms of each slab alone, for up to three pairs of endings. The values are those of the pair with the highest work of separation less the cost of its two cuts, which is the potential's less what the bare slabs gain in DFT. Band edges are those of the unstrained bulk crystals in HSE06, plus any spin–orbit shift from r²SCAN in VASP, lined up by the atoms' potentials in each slab's middle, and followed to the interface along any field there.", "check_against_measurements": {"summary": "The barriers were compared with published measurements on 249 pairs, whatever face was measured and with a pair's two barriers related by its measured gap, and were 0.45 eV off for electrons and 0.53 for holes (root mean square), with the largest misses on wide gaps. Their differences between two substrates under one metal beat predicting none, though for electrons only narrowly without the gaps of over 5 eV, but those between two metals on one substrate didn't: they were 0.44 eV off against 0.38, though 70% of those measured at 0.2 eV or more had the right sign. The works were compared with those of 62 pairs, mostly from liquid drops on ceramics or glass and then raised by 28% (the median by which the solid metals' calculated surface energies exceed their liquids' measured surface tensions), and were 0.76 J/m² too high on average, most of all on nitrides, SiC and diamond, and their differences were worse than predicting none (1.04 against 0.54 J/m²). The dipole is unchecked. Where two metals' barriers were calculated to differ by 0.65 eV or more, the measured difference was typically a third of that, so a ranking of metals is the calculation's, and may not hold in real contacts. The 25 electron barriers that were calculated at 0.6 eV or less, with 1.5 eV or more for holes, were 0.5 eV too low on average. About a fifth of the library was added after this comparison: most of its magnets, ordered alloys and semimetals, every crystal of over 24 atoms, and those with Pr, Nd or a noble gas. Eleven electron barriers with those metals, seven of them Cr's, were then 0.77 eV off, or 0.43 without Cr on BN, which was 2.2 eV too low. Three more were stopped unfinished.", "properties": {"electron barrier": {"bar": "missed, with an error in a change of substrate of 0.63 eV, against a bar of 0.40 and 1.31 for predicting no change", "least_change_taken_as_resolved": "0.65 eV"}, "hole barrier": {"bar": "missed, with an error in a change of substrate of 0.80 eV, against a bar of 0.40 and 1.71 for predicting no change", "least_change_taken_as_resolved": "0.8 eV"}}, "failed": {"a barrier's change between two metals on one substrate": "an error of 0.44 eV, against a bar of 0.40 and 0.38 for predicting no change", "work of separation": "an error in a change of 1.04 J/m², against a bar of 0.45 and 0.54 for predicting no change"}}, "known_limit": "Against measurements of liquid metals on crystals with a gap, this method's works of separation did worse than predicting no change. They are those of ideal, clean faces, and can be many times the measured ones, above all on diamond, SiC and nitrides.", "warnings": ["Nothing tests how far the two crystals would react in time, or whether this interface could be grown. Other faces, endings or oxygen contents can give very different values."], "caution": "Some of these results are doubtful; see the notes after them.", "substrate": {"formula": "TlF3", "space_group": "Pnma", "lattice_lengths_A": [5.979, 6.957, 4.694], "face": "(010)", "cells_in_the_ending": 1, "outer_planes_before_relaxing": "F₂, Tl₂F₂ at 1.3 Å, F₂ at 2.6 Å", "on_the_relaxed_bare_face": "each element's outermost atom lies at a depth of 0.0 Å for F and 1.3 Å for Tl", "hse06_gap_eV": 3.24, "r2scan_rvv10_gap_without_spin_orbit_coupling_eV": 1.88, "spin_orbit_coupling_included": true, "bare_ionisation_energy_eV": 11.16, "bare_electron_affinity_eV": 7.92}, "film": {"formula": "NbSe2", "space_group": "P6_3/mmc", "lattice_lengths_A": [3.467, 3.467, 12.687], "face": "(0001)", "cells_in_the_ending": 1, "outer_planes_before_relaxing": "Se, Nb at 1.7 Å", "on_the_relaxed_bare_face": "each element's outermost atom lies at a depth of 0.0 Å for Se and 1.7 Å for Nb", "note": "The lattice lengths are the unstrained crystal's, and the bare levels the strained film's.", "bare_work_function_eV": 5.81}, "fit": "8 cells of NbSe₂(0001) on 3 of TlF₃(010), with [1-100] along [100], in 84.2 Å² and 192 atoms; the film is strained by +1.6% and −0.4% in the plane and −0.4% along its normal", "values": {"electron_barrier_eV": -0.27, "hole_barrier_eV": 3.51, "work_of_separation_J_per_m2": 0.41, "shortest_distance_across_A": 2.9, "interface_dipole_eV": -1.84}, "standard_errors": {"electron_barrier_eV": 0.27, "hole_barrier_eV": 0.27, "interface_dipole_eV": 0.27}, "definitions": {"electron_barrier_eV": "The substrate's conduction edge less the Fermi level.", "hole_barrier_eV": "The Fermi level less the substrate's valence edge.", "work_of_separation_J_per_m2": "The energy to part the interface into two relaxed slabs, with the film still strained.", "shortest_distance_across_A": "The shortest distance between an atom of the substrate and one of the film.", "interface_dipole_eV": "How far joining raises the film's levels against the substrate's, from where a common vacuum level puts them.", "standard_errors": "Rough allowances for tied endings, a field in a slab, charge in r²SCAN's bands or a semimetal's gap on the k-mesh. They aren't statistical, and leave out the method's own error."}, "search": ["the learned potential PET-MAD, with D3's dispersion, relaxed 32 placings, and has a work of separation of 0.60 J/m² for this one", "TlF₃ ends, before relaxing and in one cell of its face, in F₂, Tl₂F₂ at 1.3 Å, F₂ at 2.6 Å", "NbSe₂ ends, before relaxing and in one cell of its face, in Se, Nb at 1.7 Å"], "other_endings": [], "bonding": "shortest distance across 2.90 Å (Se–F, the film's atom first); contacts within 1.17 times their covalent radii and 0.7 Å of both atoms' shortest: none", "structure": {"cell_A": [[0.0, 5.979, 0.0], [-14.083, 0.0, 0.0], [0.0, 0.0, 46.08]], "symbols": "F F Tl Tl F F F F F F Tl Tl F F F F F F Tl Tl F F F F F F Tl Tl F F F F F F Tl Tl F F F F F F Tl Tl F F F F F F Tl Tl F F F F F F Tl Tl F F F F F F Tl Tl F F F F F F Tl Tl F F F F F F Tl Tl F F F F F F Tl Tl F F F F F F Tl Tl F F F F F F Tl Tl F F F F F F Tl Tl F F F F F F Tl Tl F F F F F F Tl Tl F F F F F F Tl Tl F F F F Se Nb Se Se Nb Se Se Nb Se Se Nb Se Se Nb Se Se Nb Se Se Nb Se Se Nb Se Se Nb Se Se Nb Se Se Nb Se Se Nb Se Se Nb Se Se Nb Se Se Nb Se Se Nb Se", "substrate_atoms": 144, "positions_from_the_learned_potential_A": [[-6.2, 3.96, 7.11], [-5.53, 0.97, 7.11], [-4.96, 5.23, 8.38], [-6.77, 2.24, 8.38], [-8.69, 3.24, 8.23], [-7.74, 0.25, 8.23], [-5.45, 0.98, 9.71], [-6.28, 3.98, 9.71], [-8.65, 5.02, 10.58], [-7.78, 2.03, 10.58], [-9.19, 0.77, 11.88], [-7.24, 3.76, 11.88], [-5.27, 2.79, 11.89], [-6.47, 5.77, 11.89], [-7.75, 2.0, 13.15], [-8.68, 4.99, 13.15], [-6.33, 3.98, 14.07], [-5.4, 0.99, 14.07], [-4.89, 5.2, 15.35], [-6.84, 2.21, 15.35], [-8.82, 3.17, 15.35], [-7.61, 0.18, 15.35], [-5.4, 0.99, 16.63], [-6.33, 3.98, 16.63], [-8.68, 4.99, 17.55], [-7.75, 2.0, 17.55], [-9.19, 0.78, 18.83], [-7.24, 3.77, 18.83], [-5.26, 2.81, 18.83], [-6.48, 5.8, 18.83], [-7.75, 2.0, 20.11], [-8.68, 4.99, 20.11], [-6.33, 3.98, 21.03], [-5.4, 0.99, 21.03], [-4.89, 5.19, 22.26], [-6.84, 2.2, 22.26], [-8.82, 3.17, 22.33], [-7.61, 0.18, 22.33], [-5.44, 0.93, 23.62], [-6.3, 3.91, 23.62], [-8.66, 4.94, 24.49], [-7.77, 1.96, 24.49], [-9.11, 0.74, 25.74], [-7.31, 3.74, 25.74], [-5.41, 2.76, 26.05], [-6.37, 5.74, 26.04], [-7.86, 2.01, 27.09], [-8.56, 4.99, 27.1], [-1.51, 3.96, 7.11], [-0.83, 0.97, 7.11], [-0.27, 5.23, 8.38], [-2.07, 2.24, 8.38], [-3.99, 3.24, 8.23], [-3.05, 0.25, 8.23], [-0.76, 0.98, 9.71], [-1.59, 3.98, 9.71], [-3.95, 5.02, 10.58], [-3.09, 2.03, 10.58], [-4.49, 0.77, 11.88], [-2.55, 3.76, 11.88], [-0.57, 2.79, 11.89], [-1.78, 5.77, 11.89], [-3.06, 2.0, 13.15], [-3.99, 4.99, 13.15], [-1.64, 3.98, 14.07], [-0.71, 0.99, 14.07], [-0.2, 5.2, 15.35], [-2.15, 2.21, 15.35], [-4.13, 3.17, 15.35], [-2.91, 0.18, 15.35], [-0.71, 0.99, 16.63], [-1.64, 3.98, 16.63], [-3.99, 4.99, 17.55], [-3.06, 2.0, 17.55], [-4.5, 0.78, 18.83], [-2.55, 3.77, 18.83], [-0.57, 2.81, 18.83], [-1.78, 5.8, 18.83], [-3.06, 2.0, 20.11], [-3.99, 4.99, 20.11], [-1.64, 3.98, 21.03], [-0.71, 0.99, 21.03], [-0.2, 5.18, 22.26], [-2.15, 2.2, 22.26], [-4.12, 3.17, 22.34], [-2.92, 0.18, 22.33], [-0.74, 0.91, 23.63], [-1.6, 3.9, 23.63], [-3.96, 4.96, 24.49], [-3.08, 1.96, 24.51], [-4.47, 0.77, 25.74], [-2.61, 3.75, 25.74], [-0.74, 2.71, 26.09], [-1.61, 5.7, 26.09], [-3.23, 2.05, 27.11], [-3.86, 5.06, 27.07], [-10.9, 3.96, 7.11], [-10.22, 0.97, 7.11], [-9.66, 5.23, 8.38], [-11.46, 2.24, 8.38], [-13.38, 3.24, 8.23], [-12.44, 0.25, 8.23], [-10.15, 0.98, 9.71], [-10.98, 3.98, 9.71], [-13.34, 5.02, 10.58], [-12.47, 2.03, 10.58], [-13.88, 0.77, 11.88], [-11.94, 3.76, 11.88], [-9.96, 2.79, 11.89], [-11.16, 5.77, 11.89], [-12.44, 2.0, 13.15], [-13.37, 4.99, 13.15], [-11.03, 3.98, 14.07], [-10.1, 0.99, 14.07], [-9.59, 5.2, 15.35], [-11.54, 2.21, 15.35], [-13.52, 3.17, 15.35], [-12.3, 0.18, 15.35], [-10.1, 0.99, 16.63], [-11.03, 3.98, 16.63], [-13.37, 4.99, 17.55], [-12.44, 2.0, 17.55], [-13.88, 0.78, 18.83], [-11.93, 3.77, 18.83], [-9.95, 2.81, 18.83], [-11.17, 5.8, 18.83], [-12.44, 2.0, 20.11], [-13.37, 4.99, 20.11], [-11.03, 3.98, 21.03], [-10.1, 0.99, 21.03], [-9.58, 5.19, 22.26], [-11.54, 2.2, 22.26], [-13.51, 3.17, 22.33], [-12.31, 0.18, 22.33], [-10.13, 0.92, 23.62], [-10.99, 3.92, 23.62], [-13.35, 4.95, 24.51], [-12.47, 1.97, 24.5], [-13.82, 0.76, 25.74], [-11.96, 3.76, 25.74], [-10.07, 2.74, 26.04], [-11.02, 5.75, 26.06], [-12.57, 2.08, 27.07], [-13.2, 5.04, 27.11], [-5.53, 4.71, 38.97], [-5.53, 2.71, 37.31], [-5.53, 4.71, 35.67], [-7.28, 3.71, 32.71], [-5.53, 2.68, 31.06], [-7.26, 3.71, 29.43], [-9.06, 4.71, 38.97], [-9.05, 2.71, 37.31], [-9.05, 4.71, 35.67], [-10.8, 3.69, 32.73], [-9.03, 2.74, 31.05], [-10.81, 3.7, 29.39], [-7.29, 1.72, 38.97], [-7.29, 5.7, 37.31], [-7.29, 1.72, 35.67], [-9.05, 0.73, 32.71], [-7.3, 5.72, 31.04], [-9.06, 0.72, 29.44], [-12.58, 4.71, 38.97], [-12.57, 2.71, 37.31], [-12.57, 4.71, 35.67], [-0.24, 3.69, 32.74], [-12.57, 2.73, 31.07], [-0.25, 3.69, 29.43], [-10.82, 1.72, 38.97], [-10.81, 5.7, 37.31], [-10.81, 1.72, 35.67], [-12.56, 0.71, 32.72], [-10.8, 5.67, 31.06], [-12.57, 0.7, 29.48], [-2.01, 4.71, 38.97], [-2.01, 2.71, 37.31], [-2.01, 4.71, 35.67], [-3.77, 3.7, 32.72], [-2.0, 2.68, 31.08], [-3.76, 3.69, 29.49], [-0.25, 1.72, 38.97], [-0.25, 5.7, 37.31], [-0.25, 1.72, 35.67], [-2.0, 0.7, 32.75], [-0.24, 5.68, 31.08], [-1.99, 0.7, 29.43], [-3.77, 1.72, 38.97], [-3.77, 5.7, 37.31], [-3.77, 1.72, 35.67], [-5.53, 0.7, 32.72], [-3.76, 5.73, 31.07], [-5.52, 0.71, 29.39]], "relaxed_positions_A": [[-6.2, 3.96, 7.11], [-5.53, 0.97, 7.11], [-4.96, 5.23, 8.38], [-6.77, 2.24, 8.38], [-8.69, 3.24, 8.23], [-7.74, 0.25, 8.23], [-5.45, 0.98, 9.71], [-6.28, 3.98, 9.71], [-8.65, 5.02, 10.58], [-7.78, 2.03, 10.58], [-9.19, 0.77, 11.88], [-7.24, 3.76, 11.88], [-5.27, 2.79, 11.89], [-6.47, 5.77, 11.89], [-7.75, 2.0, 13.15], [-8.68, 4.99, 13.15], [-6.33, 3.98, 14.07], [-5.4, 0.99, 14.07], [-4.89, 5.2, 15.35], [-6.84, 2.21, 15.35], [-8.82, 3.17, 15.35], [-7.61, 0.18, 15.35], [-5.4, 0.99, 16.63], [-6.33, 3.98, 16.63], [-8.68, 4.99, 17.55], [-7.75, 2.0, 17.55], [-9.19, 0.78, 18.83], [-7.24, 3.77, 18.83], [-5.26, 2.81, 18.83], [-6.48, 5.8, 18.83], [-7.75, 2.0, 20.11], [-8.68, 4.99, 20.11], [-6.33, 3.98, 21.03], [-5.4, 0.99, 21.03], [-4.9, 5.19, 22.28], [-6.84, 2.2, 22.27], [-8.82, 3.17, 22.3], [-7.61, 0.17, 22.3], [-5.44, 0.95, 23.62], [-6.31, 3.94, 23.61], [-8.65, 4.96, 24.46], [-7.77, 1.97, 24.46], [-9.11, 0.75, 25.75], [-7.31, 3.74, 25.75], [-5.39, 2.78, 26.0], [-6.38, 5.75, 25.99], [-7.83, 2.0, 27.05], [-8.58, 4.99, 27.06], [-1.51, 3.96, 7.11], [-0.83, 0.97, 7.11], [-0.27, 5.23, 8.38], [-2.07, 2.24, 8.38], [-3.99, 3.24, 8.23], [-3.05, 0.25, 8.23], [-0.76, 0.98, 9.71], [-1.59, 3.98, 9.71], [-3.95, 5.02, 10.58], [-3.09, 2.03, 10.58], [-4.49, 0.77, 11.88], [-2.55, 3.76, 11.88], [-0.57, 2.79, 11.89], [-1.78, 5.77, 11.89], [-3.06, 2.0, 13.15], [-3.99, 4.99, 13.15], [-1.64, 3.98, 14.07], [-0.71, 0.99, 14.07], [-0.2, 5.2, 15.35], [-2.15, 2.21, 15.35], [-4.13, 3.17, 15.35], [-2.91, 0.18, 15.35], [-0.71, 0.99, 16.63], [-1.64, 3.98, 16.63], [-3.99, 4.99, 17.55], [-3.06, 2.0, 17.55], [-4.5, 0.78, 18.83], [-2.55, 3.77, 18.83], [-0.57, 2.81, 18.83], [-1.78, 5.8, 18.83], [-3.06, 2.0, 20.11], [-3.99, 4.99, 20.11], [-1.64, 3.98, 21.03], [-0.71, 0.99, 21.03], [-0.2, 5.19, 22.28], [-2.15, 2.2, 22.28], [-4.12, 3.17, 22.3], [-2.93, 0.18, 22.31], [-0.75, 0.95, 23.63], [-1.59, 3.93, 23.63], [-3.94, 4.99, 24.46], [-3.09, 1.97, 24.47], [-4.47, 0.78, 25.75], [-2.62, 3.76, 25.74], [-0.73, 2.75, 26.02], [-1.63, 5.72, 26.02], [-3.2, 2.05, 27.07], [-3.85, 5.08, 27.06], [-10.9, 3.96, 7.11], [-10.22, 0.97, 7.11], [-9.66, 5.23, 8.38], [-11.46, 2.24, 8.38], [-13.38, 3.24, 8.23], [-12.44, 0.25, 8.23], [-10.15, 0.98, 9.71], [-10.98, 3.98, 9.71], [-13.34, 5.02, 10.58], [-12.47, 2.03, 10.58], [-13.88, 0.77, 11.88], [-11.94, 3.76, 11.88], [-9.96, 2.79, 11.89], [-11.16, 5.77, 11.89], [-12.44, 2.0, 13.15], [-13.37, 4.99, 13.15], [-11.03, 3.98, 14.07], [-10.1, 0.99, 14.07], [-9.59, 5.2, 15.35], [-11.54, 2.21, 15.35], [-13.52, 3.17, 15.35], [-12.3, 0.18, 15.35], [-10.1, 0.99, 16.63], [-11.03, 3.98, 16.63], [-13.37, 4.99, 17.55], [-12.44, 2.0, 17.55], [-13.88, 0.78, 18.83], [-11.93, 3.77, 18.83], [-9.95, 2.81, 18.83], [-11.17, 5.8, 18.83], [-12.44, 2.0, 20.11], [-13.37, 4.99, 20.11], [-11.03, 3.98, 21.03], [-10.1, 0.99, 21.03], [-9.59, 5.19, 22.27], [-11.54, 2.2, 22.28], [-13.51, 3.16, 22.31], [-12.31, 0.18, 22.31], [-10.14, 0.94, 23.62], [-10.99, 3.95, 23.62], [-13.34, 4.96, 24.48], [-12.48, 1.99, 24.47], [-13.82, 0.77, 25.75], [-11.96, 3.77, 25.75], [-10.05, 2.75, 25.99], [-11.03, 5.78, 25.99], [-12.56, 2.08, 27.05], [-13.24, 5.04, 27.07], [-5.52, 4.63, 39.16], [-5.52, 2.63, 37.5], [-5.52, 4.63, 35.85], [-7.25, 3.66, 32.83], [-5.49, 2.64, 31.19], [-7.24, 3.66, 29.53], [-9.04, 4.63, 39.16], [-9.04, 2.63, 37.5], [-9.04, 4.63, 35.85], [-10.77, 3.64, 32.85], [-9.0, 2.69, 31.17], [-10.79, 3.64, 29.51], [-7.28, 1.64, 39.16], [-7.28, 5.62, 37.5], [-7.28, 1.64, 35.85], [-9.02, 0.67, 32.83], [-7.28, 5.67, 31.17], [-9.04, 0.67, 29.53], [-12.56, 4.63, 39.16], [-12.56, 2.63, 37.5], [-12.56, 4.63, 35.85], [-0.22, 3.63, 32.87], [-12.55, 2.68, 31.2], [-0.23, 3.62, 29.54], [-10.8, 1.64, 39.16], [-10.8, 5.62, 37.5], [-10.8, 1.64, 35.85], [-12.53, 0.66, 32.86], [-10.78, 5.62, 31.2], [-12.54, 0.65, 29.57], [-2.0, 4.63, 39.16], [-2.0, 2.63, 37.5], [-2.0, 4.63, 35.85], [-3.74, 3.65, 32.86], [-1.99, 2.63, 31.21], [-3.73, 3.64, 29.57], [-0.24, 1.64, 39.16], [-0.24, 5.62, 37.5], [-0.24, 1.64, 35.85], [-1.97, 0.64, 32.87], [-0.2, 5.62, 31.21], [-1.96, 0.63, 29.54], [-3.76, 1.64, 39.16], [-3.76, 5.62, 37.5], [-3.76, 1.64, 35.85], [-5.5, 0.65, 32.84], [-3.73, 5.67, 31.2], [-5.49, 0.65, 29.51]], "largest_force_eV_per_A": 0.115}, "notes_on_the_results": {"warnings": ["The Fermi level has reached r²SCAN's own conduction band, whose carriers hold it back, so the barriers are less sure. The edges are read just behind the relaxed atoms.", "A negative barrier's size isn't reliable, since the edges were corrected after the charge had settled, and the k-mesh misses the band's extremum. It means that there is little or no barrier, and that the other is about the gap.", "The calculated cell of TlF₃ differs in shape from its measured one by over 5%, so the fit and the strains may not be the real crystal's."]}, "run_times": ["structure search with the learned potential PET-MAD and D3 (192 atoms): 570 s on 16 vCPUs (AMD EPYC).", "r²SCAN+rVV10 potentials and edges of a bulk crystal in our DFT code (16 atoms): 5 s on 16 vCPUs (AMD EPYC).", "HSE06 band edges of a bulk crystal in our DFT code (16 atoms): 10 s on 16 vCPUs (AMD EPYC).", "r²SCAN+rVV10 relaxation of a slab in our DFT code, 3 runs (48 to 192 atoms): 23 to 1,071 s each on 16 vCPUs (AMD EPYC, Intel Xeon).", "r²SCAN+rVV10 single point of a slab in our DFT code, 3 runs (48 to 192 atoms): 32 to 435 s each on 16 vCPUs (AMD EPYC)."]}